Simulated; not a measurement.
{"formula": "BeCdGe2P4", "space_group": "I-4", "property": "point defect", "of": {"defect": "In on Cd's site"}, "method": {"name": "HSE06 supercell at one k-point, with the atoms held where r²SCAN left them after a search in PBEsol, and corrected for its size", "program": "VASP 6.6.1, with our DFT code for the band gap and the permittivities, and pydefect 0.10.1 for the correction"}, "notes": ["Charges from +1 to −1 were calculated, in a supercell of 48 atoms whose images lie 10.1 Å apart. There, at one mean-value k-point, away from Γ, VASP relaxed eleven defect structures with PBEsol, and then, with r²SCAN, the best at each charge that the defect held. A relaxation stops, often at its first step in the second functional, once it is predicted to gain under 4 meV more in the first or 8 meV in the second, and that gain is counted. One that runs out of steps may have up to 50 meV left. The size correction (after Kumagai and Oba) uses a static permittivity of 12.0 to 12.4 by axis.", "Only the nearest neighbours are listed, so longer bonds may be left out.", "The remaining notes are on the crystal's structure and ground state.", "The gap in r²SCAN is typically 20 to 30% too narrow, by our tests."], "caution": "Some of these results are doubtful; see the notes after them.", "structure": {"cell": {"a": 5.444, "c": 10.735}, "sites": [["Be", "2a", 0, 0, 0], ["Cd", "2c", 0, 0.5, 0.25], ["Ge", "2b", 0, 0, 0.5], ["Ge", "2d", 0, 0.5, 0.75], ["P", "8g", 0.2247, 0.2538, 0.8854]], "relaxed_in": "r²SCAN", "starting_structure": "a calculated one from the Open Quantum Materials Database"}, "values": {"host_band_gap_eV": 1.72, "stable_charges": [1, 0], "further_charges_may_be_stable": true, "transition_levels": [{"charges": "+1/0", "above_valence_band_eV": null, "below_conduction_band_eV": null}]}, "ground_state": {"method": "r²SCAN", "program": "our DFT code", "energy_above_hull_meV_per_atom": 44, "magnetic_order": "none"}, "notes_on_the_results": {"notes": ["VASP then ran HSE06 on three of the defect's structures and on the perfect cell, with the atoms held. Those are the states that were stable in r²SCAN or might become so, and the hybrid hasn't tested any other charge. The valence-band top is the perfect cell's highest level, moved by r²SCAN's step from its k-point to the true top, and the gap of 1.7 eV is HSE06's by our DFT code.", "A carrier is widely spread in the hybrid. In so small a cell its exchange with itself and the size correction then make its level too deep, so that isn't settled.", "As the Fermi level rises through the gap, the defect's charge goes from +1 to 0. (+1/0) isn't settled, and came out 1.70 eV above the valence-band top and 0.02 eV below the conduction-band bottom. No negative state was found to be stable in the gap (though the crossing (0/−1) lies only 0.20 eV inside the conduction band).", "Counting from the valence-band top, the study from r²SCAN's energies, in the same gap, has (+1/0) not settled.", "At a charge of +1, it has 4 P at 2.49 Å, where Cd had 4 P at 2.50 Å. At a charge of 0, with one unpaired electron and 62% of the atoms' spin on two Ge and three P, it has 4 P at 2.49 Å, where Cd had 4 P at 2.50 Å.", "At a charge of 0 a carrier has a wide orbital, which in so small a cell gains up to 0.14 eV too much by exchange with itself, so it may be bound that much less.", "At a charge of −1 the extra electrons spread widely from each of the search's usual starting structures that settled in PBEsol, whose conduction band lies too low. So four distorted starting structures were relaxed again at a k-point where that band lies 0.17 eV higher. None gave a settled structure with those electrons localised in the gap. A DX centre isn't ruled out."], "on_the_method": {"known_error": "Twenty donors' levels were 0.13 eV from measured ones on average, but the eight deeper than 0.1 eV were 0.3 off and the worst 1.2."}}, "run_times": {"this_property": ["Our DFT code, r²SCAN single point (8 atoms, 75 k-points): 9 s on 4 vCPUs (Intel Xeon Platinum 8259CL).", "Our DFT code, HSE06 single point with band energies (8 atoms, 5×5×5 k-mesh, bands at 4 k-points): 77 s on 16 vCPUs (Intel Xeon).", "Our DFT code, r²SCAN single point with band energies (8 atoms, 128 k-points, bands at 4 k-points): 9 s on 4 vCPUs (Intel Xeon).", "Our DFT code, r²SCAN DFPT Γ-point phonons, permittivity and Born charges with their ground state (8 atoms, 5×5×5 k-mesh, further k-points of its own for the field's response): 23 s on 16 vCPUs (AMD EPYC).", "pydefect, finite-size charge corrections, 15 runs: 1 to 2 s each on 4 vCPUs (AMD EPYC), summing to 27 s.", "Its runs, timed or not, include those on the perfect crystal, and the semilocal search for the defect's structures."]}}